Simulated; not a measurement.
{"title": "NH₃(g) → NH₂* + H*, at two bonded surface atoms (bare Ga and bare N) on GaN(10-10), with one In atom in the nearest like top site that isn't bonded to the site", "sort": "dissociative adsorption", "process": "epitaxy on GaN from the vapour, or its doping, pretreatment or contamination", "equation": "NH₃(g) → NH₂* + H*", "surface": "GaN(10-10), with one In atom in the nearest like top site that isn't bonded to the site: the unreconstructed m-plane. It is clean. The site is two bonded surface atoms (Ga and N), which are bare. In the equation, * marks a group on the surface.", "molecules": ["ammonia"], "series": [{"series": "dissociative adsorption, as a guest atom changes (reaction: NH₃(g) → NH₂* + H*; crystal: GaN; face: (10-10); cover of the other sites: none; at two bonded surface atoms (bare Ga and bare N))", "what_changes": "a guest atom", "here": "with one In atom in the nearest like top site that isn't bonded to the site"}, {"series": "dissociative adsorption, as the reaction changes (crystal: GaN; face: (10-10); cover of the other sites: none; a guest atom: with one In atom in the nearest like top site that isn't bonded to the site; at two bonded surface atoms (bare Ga and bare N))", "what_changes": "the reaction", "here": "NH₃(g) → NH₂* + H*"}], "method": {"slab": "The slab has 6 atomic layers, and was built at the bulk's r²SCAN+rVV10 lattice constants. Its lowest two layers are held, as is the underside's ending of H. The top's reconstruction and cover were chosen, and weren't tested against others. For this record DFT relaxed all but the 48 held atoms of the slab's 112 (Ga₄₇InN₄₈H₁₆), in a periodic cell of 12.71 by 10.35 Å at 90° (1.32 nm²) that is 22.5 Å high.", "dft": "Plane-wave PAW DFT in our DFT code, with a cutoff of 510 eV (around which the plane waves fade out), a 2×2 mesh of k-points shifted from Γ by 0.5 and 0.5 of a step, Gaussian smearing of 0.02 eV and a dipole correction. Each gas is one molecule in a box, at the same cutoff. Structures were converged on r²SCAN+rVV10's own forces, to 0.03 eV/Å unless a doubt says otherwise, by our optimiser, in which a learned potential only chooses the next point. Each energy is then a single point with a search for lower electronic states, magnetic ones included. The values in HSE06-D3(BJ), rev-vdW-DF2, RPBE and ωB97M-V are such single points on r²SCAN+rVV10's structures, and not those methods' own minima or saddles. RPBE has no dispersion term, so can put a state that dispersion binds, as it does a large adsorbed molecule, far too high.", "search": "Paths were searched with the potential PET-MAD (PET-MAD-S 1.6, learned from r²SCAN without spin), with D3(BJ) added. From 2 choices of reacting atoms it relaxed 103 poses with the bonds half made, tried to climb from 12 of them to saddles, and drove the bonds from 10 other starts, and found 17 paths, repeats included. The choices were of these sorts: NH₂ goes to the Ga atom and H to the N atom; NH₂ goes to the N atom and H to the Ga atom. 3 of the lowest paths were then tried in DFT. The record gives one that runs downhill from the gas if there is one, and otherwise the lowest, preferring those without side reactions. Each saddle has a negative curvature in DFT, and was followed down on both sides. A lower path, or another reaction altogether, may exist. Any barrier between the gas and the path's start wasn't searched for in DFT.", "zero_point_terms": "They are harmonic, from the vibrations of 10 atoms at and around the reacting bonds, with all the others held. Each is for r²SCAN+rVV10's own states, and needn't suit a method whose value is between others.", "warnings": "The optimiser's points go through the program's interface for dynamics, which can warn of a trajectory's energy whenever the search jumps to an unrelated structure. A real change of electronic state at a given structure shows against its single point, and is then listed as a doubt."}, "known_errors": ["This sort of step missed our check against measurements. Against 3 measured activation energies of hydrides' and HCl's sticking on Si(001) and Ge(001), with zero-point terms added and the lowest of our mechanisms for each, r²SCAN+rVV10 was off by 0.33 eV on average (98% of their mean size), and too low in each. On the same structures the error was 0.26 eV (77%) in HSE06-D3(BJ), 0.21 eV (62%) in rev-vdW-DF2, 0.19 eV (57%) in RPBE. An apparent activation energy of sticking is only a rough measure of the saddle's energy from the gas.", "In 94 random steps of this kind, a second search with two to four times the tries found a path more than 0.1 eV lower, or one with no barrier, in 6, where barriers averaged 1.0 eV. Six slower ones hadn't ended, and neither search can find a mechanism that wasn't among its routes.", "On our structures, mostly of non-metals, VASP's single points repeated 133 of r²SCAN+rVV10's barriers to 0.008 eV on average (1% of their mean size), and 159 reaction energies to 0.012 eV (1%). A finer k-mesh moved such values by under 0.01 eV on average (under 1%), and by 0.17 eV at most.", "Energies are electronic ones, extrapolated to no smearing, with no zero-point, thermal or entropy terms and no spin–orbit coupling. They hold for this slab and coverage, and the slab's size wasn't varied for this case."], "doubts": ["Some of these results are doubtful; see the notes after them."], "reacting_bonds": {"site_and_mechanism": "NH₂ goes to the Ga atom and H to the N atom", "bonds_to_form": ["N113–Ga2", "H114–N6"], "bonds_to_break": ["N113–H114"]}, "outcome": "One saddle was found on the path.", "values": [{"quantity": "barrier", "definition": "The energy of the saddle less that of the adsorbed complex. The path itself starts 0.10 eV above the latter, and no barrier between those two was calculated.", "eV": {"r²SCAN+rVV10": 0.93, "HSE06-D3(BJ)": 0.91, "rev-vdW-DF2": 0.91, "RPBE": 0.88, "ωB97M-V": 0.99}, "agreement": "The slab's 4 methods with dispersion span 0.08 eV, or 9% of r²SCAN+rVV10's value.", "zero_point_term_to_add_eV": {"r²SCAN+rVV10": -0.14}}, {"quantity": "saddle's energy from the gas", "definition": "The energy of the saddle less that of the reactants apart. It's negative where the saddle lies below the gas's level.", "eV": {"r²SCAN+rVV10": -0.76, "HSE06-D3(BJ)": -0.75, "rev-vdW-DF2": -0.63, "RPBE": -0.17, "ωB97M-V": -0.64}, "agreement": "The slab's 4 methods with dispersion agree on the sign, and span 0.13 eV, or 17% of r²SCAN+rVV10's value. RPBE, without dispersion, has the same sign as r²SCAN+rVV10.", "zero_point_term_to_add_eV": {"r²SCAN+rVV10": -0.03}}, {"quantity": "reverse barrier", "definition": "The energy of the saddle less that of the path's end.", "eV": {"r²SCAN+rVV10": 1.86, "HSE06-D3(BJ)": 1.84, "rev-vdW-DF2": 1.77, "RPBE": 1.77, "ωB97M-V": 2.04}, "agreement": "The slab's 4 methods with dispersion span 0.27 eV, or 15% of r²SCAN+rVV10's value.", "zero_point_term_to_add_eV": {"r²SCAN+rVV10": -0.14}}, {"quantity": "adsorption energy", "definition": "The energy of the adsorbed complex less that of the reactants apart. It's negative where the gas binds, before it reacts. Only places near the reacting sites were searched.", "eV": {"r²SCAN+rVV10": -1.69, "HSE06-D3(BJ)": -1.67, "rev-vdW-DF2": -1.53, "RPBE": -1.05, "ωB97M-V": -1.63}, "agreement": "The slab's 4 methods with dispersion agree on the sign, and span 0.16 eV, or 9% of r²SCAN+rVV10's value. RPBE, without dispersion, has the same sign as r²SCAN+rVV10.", "zero_point_term_to_add_eV": {"r²SCAN+rVV10": 0.11}}, {"quantity": "reaction energy", "definition": "The energy of the path's end less that of the reactants apart. It's negative where the step releases energy. The product is the minimum in which this path ends, and may not be the lowest.", "eV": {"r²SCAN+rVV10": -2.62, "HSE06-D3(BJ)": -2.6, "rev-vdW-DF2": -2.39, "RPBE": -1.95, "ωB97M-V": -2.68}, "agreement": "The slab's 4 methods with dispersion agree on the sign, and span 0.29 eV, or 11% of r²SCAN+rVV10's value. RPBE, without dispersion, has the same sign as r²SCAN+rVV10.", "zero_point_term_to_add_eV": {"r²SCAN+rVV10": 0.11}}], "rate_constants": {"about": "log₁₀ of rates in s⁻¹ over one saddle at one site, by harmonic transition-state theory. Each takes its method's energies, and r²SCAN+rVV10's quantum vibrations of the atoms that the zero-point terms cover, with those under 50 cm⁻¹ raised to that. The spread is that of the methods with dispersion. It isn't the whole error, since tunnelling, other paths, anharmonic motion and the other atoms' entropy are left out. None is given where a barrier is too low for the theory, or from a molecule that the method binds by under 3kT. They haven't been checked against measurements, and aren't rates of growth or etching.", "tables": [{"of": "From the adsorbed complex over the saddle. The molecule can desorb instead, so this doesn't rank gases by how readily they react.", "rates": [{"celsius": 700, "log10_per_second": {"r²SCAN+rVV10": 9.0, "HSE06-D3(BJ)": 9.1, "rev-vdW-DF2": 9.1, "RPBE": 9.3, "ωB97M-V": 8.7}, "spread_in_decades": 0.4}, {"celsius": 900, "log10_per_second": {"r²SCAN+rVV10": 9.8, "HSE06-D3(BJ)": 9.8, "rev-vdW-DF2": 9.9, "RPBE": 10.0, "ωB97M-V": 9.5}, "spread_in_decades": 0.4}, {"celsius": 1100, "log10_per_second": {"r²SCAN+rVV10": 10.3, "HSE06-D3(BJ)": 10.4, "rev-vdW-DF2": 10.4, "RPBE": 10.5, "ωB97M-V": 10.1}, "spread_in_decades": 0.3}]}, {"of": "Backwards from the path's end over the saddle.", "rates": [{"celsius": 700, "log10_per_second": {"r²SCAN+rVV10": 4.6, "HSE06-D3(BJ)": 4.7, "rev-vdW-DF2": 5.1, "RPBE": 5.0, "ωB97M-V": 3.6}, "spread_in_decades": 1.5}, {"celsius": 900, "log10_per_second": {"r²SCAN+rVV10": 6.2, "HSE06-D3(BJ)": 6.2, "rev-vdW-DF2": 6.5, "RPBE": 6.5, "ωB97M-V": 5.4}, "spread_in_decades": 1.1}, {"celsius": 1100, "log10_per_second": {"r²SCAN+rVV10": 7.3, "HSE06-D3(BJ)": 7.3, "rev-vdW-DF2": 7.6, "RPBE": 7.6, "ωB97M-V": 6.6}, "spread_in_decades": 1.0}]}]}, "states": {"about": "All of these are r²SCAN+rVV10's, unless a key names another method. An atom's number is its place in the cell, and a bonded neighbour is any atom within about 1.3 times the sum of the covalent radii, which at a saddle can be a mere contact. Energies count from the surface before the step, with any arriving gas far away. An imaginary wavenumber is from DFT's curvature along a direction that the optimiser's model gave, so its size is a lower limit. Stiff vibrations are the harmonic ones above 1300 cm⁻¹, of the atoms around the reacting bonds alone. A slab's gap and edges are those of the whole thin slab at its k-points, surface states and underside included, so they aren't the material's own. Those points omit Γ, so they can overstate even the slab's gap, and serve only to compare states. Where a molecule has no bound empty level, its LUMO is a state of its box. The dipole is the whole cell's, and is positive where its positive end is on top.", "in_order": [{"state": "the surface before the step", "is": "a minimum", "bonded_neighbours_Å": {"Ga2": "N6 1.81, N22 1.88, N23 1.89", "N6": "Ga2 1.81, Ga27 1.89, Ga26 1.89"}, "bader_charges_e": {"Ga2": 1.54, "N6": -1.59}, "gap_eV": {"r²SCAN+rVV10": 2.19, "HSE06-D3(BJ)": 2.96}, "band_edges_from_the_vacuum_eV": {"r²SCAN+rVV10": {"highest_filled": -5.82, "lowest_empty": -3.63}, "HSE06-D3(BJ)": {"highest_filled": -6.2, "lowest_empty": -3.25}}, "dipole_e_Å": 0.23}, {"state": "the arriving gas", "is": "a molecule of NH₃", "lengths_Å": {"N113–H114": 1.01}, "stiff_vibrations_per_cm": [1670, 1671, 3473, 3592, 3595], "bonded_neighbours_Å": {"N113": "H114 1.01, H115 1.01, H116 1.01", "H114": "N113 1.01"}, "bader_charges_e": {"N113": -1.05, "H114": 0.35}, "homo_lumo_gap_eV": {"r²SCAN+rVV10": 6.23, "HSE06-D3(BJ)": 6.76}}, {"state": "the adsorbed complex", "is": "a minimum off the path, the lowest that was found with the gas whole, which may lie at another site", "energy_eV": -1.69, "lengths_Å": {"N113–H114": 1.06, "N113–Ga9": 2.03, "H114–N5": 1.77}, "stiff_vibrations_per_cm": [1609, 1661, 2640, 3492, 3571], "bonded_neighbours_Å": {"N5": "Ga25 1.91, Ga26 1.91, In1 2.04", "Ga9": "N13 1.86, N30 1.96, N29 1.96, N113 2.03", "N113": "H115 1.01, H116 1.01, H114 1.06, Ga9 2.03", "H114": "N113 1.06"}, "bader_charges_e": {"N5": -1.55, "Ga9": 1.67, "N113": -1.2, "H114": 0.5, "sum over the atoms from the gas": 0.1}, "gap_eV": {"r²SCAN+rVV10": 2.03, "HSE06-D3(BJ)": 2.78}, "dipole_e_Å": 0.72, "other_bonds_since_the_reactants": "Ga9–N113 formed"}, {"state": "the path's start", "is": "a minimum", "energy_eV": -1.59, "lengths_Å": {"N113–Ga2": 2.06, "H114–N6": 3.64, "N113–H114": 1.01}}, {"state": "the saddle", "is": "a saddle", "energy_eV": -0.76, "lengths_Å": {"N113–Ga2": 1.99, "H114–N6": 1.4, "N113–H114": 1.27}, "angles_deg": {"H114–N113–Ga2": 72, "N113–H114–N6": 137}, "imaginary_wavenumber_per_cm": 1366, "stiff_vibrations_per_cm": [1510, 1530, 1725, 3481, 3578], "bonded_neighbours_Å": {"Ga2": "N22 1.90, N23 1.90, N6 1.94, N113 1.99, H114 2.00", "N6": "Ga27 1.88, Ga26 1.88, Ga2 1.94", "N113": "H116 1.01, H115 1.01, H114 1.27, Ga2 1.99", "H114": "N113 1.27, Ga2 2.00"}, "bader_charges_e": {"Ga2": 1.68, "N6": -1.64, "N113": -1.25, "H114": 0.5, "sum over the atoms from the gas": 0.01}, "gap_eV": {"r²SCAN+rVV10": 2.19, "HSE06-D3(BJ)": 2.96}, "dipole_e_Å": 0.54}, {"state": "the path's end", "is": "a minimum", "energy_eV": -2.62, "lengths_Å": {"N113–Ga2": 1.99, "H114–N6": 1.02, "N113–H114": 2.96}, "stiff_vibrations_per_cm": [1557, 3438, 3452, 3544], "bonded_neighbours_Å": {"Ga2": "N22 1.90, N23 1.94, N6 1.95, N113 1.99", "N6": "H114 1.02, Ga27 1.94, Ga2 1.95, Ga26 1.97", "N113": "H115 1.02, H116 1.02, Ga2 1.99, In1 2.35", "H114": "N6 1.02"}, "bader_charges_e": {"Ga2": 1.69, "N6": -1.48, "N113": -1.27, "H114": 0.35, "sum over the atoms from the gas": -0.16}, "gap_eV": {"r²SCAN+rVV10": 2.47, "HSE06-D3(BJ)": 3.28}, "dipole_e_Å": 0.61, "other_bonds_since_the_reactants": "In1–N113 formed"}]}, "structures": {"about": "Positions in Å of the reacting groups and the atoms that hold them, with the vacuum along +z. The slab is periodic in its plane, so two bonded atoms may be printed a cell apart. The minima and saddles are r²SCAN+rVV10's.", "the path's start": "In1 1.59 2.70 13.91; Ga2 4.81 2.67 13.84; N6 4.77 4.52 13.93; N22 3.28 1.88 12.98; N23 6.37 1.91 12.98; Ga26 3.21 5.15 13.10; Ga27 6.33 5.12 13.09; N113 4.88 1.62 15.61; H114 4.12 1.81 16.26; H115 5.75 1.74 16.12; H116 4.82 0.62 15.27", "the saddle": "In1 1.59 2.69 13.92; Ga2 4.82 2.60 13.81; N6 4.77 4.53 13.89; N22 3.27 1.87 12.98; N23 6.38 1.90 12.98; Ga26 3.19 5.16 13.08; Ga27 6.35 5.13 13.07; N113 4.86 2.91 15.77; H114 4.80 4.04 15.20; H115 5.73 2.72 16.27; H116 4.09 2.63 16.37", "the path's end": "In1 1.73 2.61 14.14; Ga2 4.69 2.54 13.89; N6 4.76 4.49 13.86; N22 3.26 1.88 12.83; N23 6.33 1.93 13.06; Ga26 3.11 5.14 13.02; Ga27 6.39 5.13 13.02; N113 3.59 2.16 15.50; H114 4.75 4.81 14.83; H115 3.74 2.68 16.36; H116 3.64 1.17 15.74"}, "notes_on_the_results": {"doubts": ["In the adsorbed complex the molecule is bonded to Ga9, outside the named site. So a value that counts from or to that complex isn't this site's own."]}, "run_times": ["relaxations with the learned potential PET-MAD and D3(BJ) (112 atoms): 31 s on 8 vCPUs (AMD EPYC).", "search for the step's paths with the learned potential PET-MAD and D3(BJ) (116 atoms): 1,765 s on 16 vCPUs (AMD EPYC).", "r²SCAN+rVV10 relaxation in our DFT code, with the learned potential PET-MAD choosing the steps, 4 runs (112 to 116 atoms): 54 to 105 s each on 16 vCPUs (AMD EPYC, Intel Xeon).", "r²SCAN+rVV10 single point in our DFT code, with a search for lower electronic states, 7 runs (112 to 116 atoms): 94 to 380 s each on 16 vCPUs (AMD EPYC, Intel Xeon).", "r²SCAN+rVV10 relaxation of a molecule in our DFT code, with the learned potential PET-MAD choosing the steps (4 atoms): 12 s on 8 vCPUs (AMD EPYC).", "r²SCAN+rVV10 single point of a molecule in our DFT code, with a search for lower electronic states (4 atoms): 13 s on 8 vCPUs (AMD EPYC).", "r²SCAN+rVV10 search for saddles and their ends in our DFT code, with the learned potential PET-MAD choosing the steps (116 atoms): 1,728 s on 16 vCPUs (Intel Xeon).", "rev-vdW-DF2 single point of a molecule in our DFT code, with a search for lower electronic states (4 atoms): 10 s on 8 vCPUs (AMD EPYC).", "RPBE single point of a molecule in our DFT code, with a search for lower electronic states (4 atoms): 6 s on 8 vCPUs (AMD EPYC).", "HSE06-D3(BJ) single point of a molecule in our DFT code, with a search for lower electronic states (4 atoms): 11 s on 8 vCPUs (AMD EPYC).", "ωB97M-V single point of a molecule in our DFT code, with a search for lower electronic states (4 atoms): 32 s on 8 vCPUs (AMD EPYC).", "rev-vdW-DF2 single point in our DFT code, with a search for lower electronic states (112 atoms): 97 s on 16 vCPUs (Intel Xeon).", "RPBE single point in our DFT code, with a search for lower electronic states (112 atoms): 235 s on 16 vCPUs (Intel Xeon).", "HSE06-D3(BJ) single point in our DFT code, with a search for lower electronic states (112 atoms): 1,803 s on 16 vCPUs (Intel Xeon).", "ωB97M-V single point in our DFT code, with a search for lower electronic states (112 atoms): 2,221 s on 16 vCPUs (AMD EPYC).", "rev-vdW-DF2 single points on 3 structures in our DFT code, with a search for lower electronic states (116 atoms): 231 s on 16 vCPUs (AMD EPYC).", "RPBE single points on 3 structures in our DFT code, with a search for lower electronic states (116 atoms): 380 s on 16 vCPUs (Intel Xeon).", "HSE06-D3(BJ) single points on 3 structures in our DFT code, with a search for lower electronic states (116 atoms): 2,271 s on 16 vCPUs (AMD EPYC).", "ωB97M-V single points on 3 structures in our DFT code, with a search for lower electronic states (116 atoms): 11,527 s on 16 vCPUs (Intel Xeon).", "r²SCAN+rVV10 force constants by finite differences in our DFT code, 4 runs (112 to 116 atoms): 755 to 1,161 s each on 16 vCPUs (AMD EPYC, Intel Xeon).", "r²SCAN+rVV10 force constants by finite differences in our DFT code (4 atoms): 40 s on 8 vCPUs (AMD EPYC)."]}